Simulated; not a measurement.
{"step": "Zn–O + HF → Zn–F + H–O", "site": "one of the stack's own Zn–O bonds", "place": "0.6 Å into the amorphous SiO₂ from interface 1, amorphous InGaZnO₄ under amorphous SiO₂", "stack": "amorphous SiO₂ on amorphous InGaZnO₄", "series": ["the reactions of one bond (at Zn56–O105, one of the stack's own Zn–O bonds) in a stack of amorphous SiO₂ on amorphous InGaZnO₄, by the reagent", "the step X–Y + HF → X–F + H–Y (X and Y are the bond's own atoms), at the bonds of one interface in a stack of amorphous SiO₂ on amorphous InGaZnO₄, at interface 1, amorphous InGaZnO₄ under amorphous SiO₂"], "model": "The clean cell has 245 atoms and is 11.0 × 11.0 Å in the plane. It repeats 14 Å of amorphous InGaZnO₄ and 12 Å of amorphous SiO₂, with no vacuum. The periodic stack has 14 Å of amorphous InGaZnO₄ and 12 Å of amorphous SiO₂, with two abrupt interfaces and no hydrogen. Both glasses were melted and quenched together, with walls to keep their cations from mixing, on the learned potential NEP89, and then annealed on the learned potential PET-MAD, while a restraint kept the layers from polarising along the normal. This one was chosen from 8 that r²SCAN relaxed, by their energies, gaps, built-in fields and odd coordinations. r²SCAN aged it by keeping whichever of 644 local disturbances lowered it, and relaxed its atoms and its period at a fixed area. The disorder of so small a cell leaves a built-in field of about 0.6 V/nm in the amorphous SiO₂, in r²SCAN. It is one model of many possible local structures.", "method": "Plane-wave PAW DFT in our DFT code, with waves that fade out about a cutoff of 510 eV and end at 561, the one k-point (¼, ¼, ¼) and 0.01 eV of Gaussian smearing. A model of springs sketched routes for this step, with its possible partners and the sides from which they meet. PET-MAD and another learned potential followed those, and proposed 2 routes. The meta-GGA r²SCAN took a single point at each one's top, and relaxed the ends of each, with all atoms free in a fixed lattice. It ran a climbing-image nudged elastic band of five inner images on 2 of them, and the one with about the lowest top is given, with a preference for the named bonds and for low ends. The screened hybrid HSE06 then relaxed that route's ends and band again. The values in the double range-separated hybrid HISS are single points on HSE06's structures. The values in r²SCAN+rVV10 and the GGA RPBE are single points on r²SCAN's structures. The periodic images of each stage's fitted dipole are removed by this study's own model of layered dielectrics. Every functional's start, top and end were solved with a search for lower electronic states. This is one step at one site of one model, and another mechanism can be lower. The energies have no vibrations, tunnelling or temperature.", "known_errors": "Against 10 measured activation energies of H₂'s reaction with dangling bonds and of the H's loss, with zero-point terms, HSE06 was 0.35 eV off on average (16% of their size). That missed our marks, but beat predicting no change between like cases. The others' mean misses were: HISS 0.36 eV (17%), r²SCAN 0.39 eV (18%). At the Si and Ge of a channel, its barriers counted from H₂ in the gas were on average 0.33 eV too low (21%), and its energies to free an H atom 0.48 eV too high (18%). Some of the measured barriers count from H₂ dissolved in the oxide, which could move that first error by 0.1 eV (6%) either way. Those are all in Si, SiGe, SiC or SiO₂, and no other material's, passivant's or step's energy was checked. In 162 cases drawn at random, a wider search from another seed found a top over 0.1 eV lower in r²SCAN for 11, by up to 1.05 eV (65% of its barrier). In 124 cases, VASP's r²SCAN barrier on the same structures differed by 0.01 eV on average (0.9%).", "notes": ["In HSE06 the program warned that an end may lie above its minimum, which would make the barrier from it too low.", "In RPBE the top's final energy lies 0.03 eV under an end's, which stands for it."], "conventions": "The reaction energy is the end's less the start's. Each is this route's own local minimum, with the reactants or the products side by side, and their lowest form can lie well under it. Atoms keep their numbers in the clean stack, but for added ones and the site's own H, which follow those, and z runs across the layers. Each near atom is given in one periodic image, so a bond may cross the cell's edge. An IAO charge is an atom's charge in our DFT code's intrinsic atomic orbitals.", "bonds_in_HSE06": {"broken": ["Zn56–O105", "F246–H247"], "formed": ["Zn52–F246", "Zn56–F246", "O105–H247"]}, "barrier_eV": {"HSE06": 1.3, "HISS": 1.25, "r²SCAN": 1.16, "r²SCAN+rVV10": 1.12, "RPBE": 1.58}, "reverse_barrier_eV": {"HSE06": 0.09, "HISS": 0.16, "r²SCAN": 0.09, "r²SCAN+rVV10": 0.09, "RPBE": 0.0}, "reaction_energy_eV": {"HSE06": 1.2, "HISS": 1.09, "r²SCAN": 1.07, "r²SCAN+rVV10": 1.02, "RPBE": 1.58}, "eV over the neutral site alone and HF in the gas": {"start": {"HSE06": -0.12, "HISS": -0.15, "r²SCAN": -0.26, "r²SCAN+rVV10": -0.41, "RPBE": 0.11}, "top": {"HSE06": 1.18, "HISS": 1.1, "r²SCAN": 0.89, "r²SCAN+rVV10": 0.71, "RPBE": 1.7}, "end": {"HSE06": 1.08, "HISS": 0.94, "r²SCAN": 0.8, "r²SCAN+rVV10": 0.61, "RPBE": 1.7}}, "agreement_of_the_functionals": {"spread_of_the_barrier": "0.46 eV, or 35% of HSE06's barrier", "all_give_the_reaction_energy_one_sign": true}, "paths": {"HSE06": {"distance_along_it_angstrom": [0.0, 2.19, 3.37, 5.71, 8.71, 9.78, 10.81], "uncorrected_energy_eV": [0.0, 0.04, -0.04, 0.14, 0.9, 1.3, 1.2], "lengths_angstrom": {"Zn52–F246": [5.46, 7.09, 7.11, 5.38, 3.11, 2.39, 1.98], "Zn56–O105": [2.24, 2.3, 2.29, 2.39, 2.49, 2.66, 2.72], "Zn56–F246": [4.58, 6.05, 5.96, 4.66, 2.55, 2.03, 2.07], "O105–H247": [3.29, 3.75, 3.35, 2.29, 1.52, 1.03, 0.97], "F246–H247": [0.93, 0.92, 0.93, 0.92, 0.95, 1.49, 2.27]}}, "r²SCAN": {"distance_along_it_angstrom": [0.0, 0.93, 1.9, 3.06, 4.15, 5.03, 6.11], "uncorrected_energy_eV": [0.0, 0.16, 0.21, 0.64, 0.86, 1.16, 1.07], "lengths_angstrom": {"Zn52–F246": [5.3, 5.03, 4.61, 3.65, 2.97, 2.41, 1.99], "Zn56–O105": [2.19, 2.24, 2.33, 2.34, 2.49, 2.65, 2.71], "Zn56–F246": [4.34, 4.22, 3.92, 3.08, 2.38, 2.02, 2.07], "O105–H247": [3.25, 2.49, 1.74, 1.58, 1.5, 1.04, 0.98], "F246–H247": [0.94, 0.92, 0.94, 0.95, 0.97, 1.49, 2.27]}}}, "hydrogen's_vibrations_in_r²SCAN": {"moving_atoms_with_all_others_held": ["H247"], "harmonic_modes_per_cm": {"start": [569, 618, 3639], "top": [902, 1161, 2509], "end": [530, 1096, 3468]}, "note": "The top's unstable mode needs atoms that are held here, so it isn't among these, and the top's zero-point term keeps a mode too many.", "zero_point_energy_to_add_eV": {"barrier": {"H": -0.016, "D": -0.011}, "reverse_barrier": {"H": -0.032, "D": -0.023}, "reaction_energy": {"H": 0.017, "D": 0.012}}}, "rates": {"about": "Estimates as (kT/h) exp(−barrier/kT), with any zero-point term above, and with no entropy or tunnelling. They are for atoms that already lie as at that end, so the supply of a reactant isn't in them. A barrier under 0.15 eV has none, nor has a path with no top between its ends, or an end that is held or that lies over a dip. The isotope ratio is from the harmonic partition functions of the modes above. An error of 0.1 eV is a factor of 18 at 125 °C, and of 6 at 400 °C.", "forward at 125 °C": {"log10_per_second": {"HSE06": -3.3, "HISS": -2.7, "r²SCAN": -1.6, "r²SCAN+rVV10": -1.1, "RPBE": -6.9}, "spread_in_decades": 5.8, "rate_over_that_with_D_for_every_moving_H": 1.3}, "forward at 400 °C": {"log10_per_second": {"HSE06": 3.5, "HISS": 3.9, "r²SCAN": 4.6, "r²SCAN+rVV10": 4.9, "RPBE": 1.4}, "spread_in_decades": 3.5, "rate_over_that_with_D_for_every_moving_H": 1.2}}, "electrons_in_HSE06": {"gap of amorphous InGaZnO₄, eV": 2.62, "start": {"iao_charges": {"F246": -0.52, "H247": 0.47, "Zn56": 1.55, "O105": -0.94}}, "top": {"iao_charges": {"F246": -0.7, "H247": 0.42, "Zn56": 1.54, "O105": -0.78}}, "end": {"iao_charges": {"F246": -0.76, "H247": 0.45, "Zn56": 1.54, "O105": -0.75}}}, "ends_in_HSE06": {"start": [{"atom": "F246", "bonds_angstrom": {"H247": 0.932}}, {"atom": "H247", "bonds_angstrom": {"F246": 0.932}}, {"atom": "Zn56", "bonds_angstrom": {"O63": 1.965, "O67": 1.98, "O130": 2.013, "O194": 2.048, "O105": 2.24}}, {"atom": "O105", "bonds_angstrom": {"Si174": 1.635, "Si149": 1.664, "Zn56": 2.24}, "bond_angles_degrees": [91.1, 110.7, 137.2]}], "end": [{"atom": "F246", "bonds_angstrom": {"Zn52": 1.984, "Zn56": 2.072}, "bond_angles_degrees": [96.8]}, {"atom": "H247", "bonds_angstrom": {"O105": 0.975}}, {"atom": "Zn56", "bonds_angstrom": {"O67": 1.938, "O130": 1.975, "O63": 2.001, "F246": 2.072, "O194": 2.099}}, {"atom": "O105", "bonds_angstrom": {"H247": 0.975, "Si174": 1.759, "Si149": 1.799}, "bond_angles_degrees": [113.4, 114.0, 132.0]}]}, "near_atoms_in_HSE06_angstrom": {"start": {"H247": [1.07, 0.2, 2.52], "O105": [-0.27, -0.98, -0.24], "F246": [0.17, 0.41, 2.45], "Si149": [-1.92, -0.88, -0.03], "Zn56": [-0.4, 0.28, -2.09], "Si174": [0.85, -2.15, -0.42], "O63": [1.5, 0.77, -1.92], "O200": [-2.31, -0.18, 1.36], "O194": [-2.27, 0.13, -1.26], "O116": [2.1, -1.88, 0.55], "O177": [1.47, 2.41, 0.1], "O243": [1.36, -2.12, -1.95], "Si165": [1.93, 2.26, -1.47], "O107": [-2.55, -2.32, -0.1], "O179": [-1.0, 3.18, 0.84], "O244": [0.21, -3.59, -0.07], "Si175": [0.61, 3.39, 1.04], "O67": [-1.33, 1.88, -2.8], "O97": [2.64, -0.6, 2.7], "Zn52": [-0.99, 3.59, -1.83], "O130": [0.08, -0.35, -3.94], "Si161": [2.67, -2.09, 2.03], "In36": [2.22, -0.7, -3.27], "Ga1": [-3.15, 1.59, -2.1], "O64": [1.03, 3.43, -2.19], "O219": [1.04, 3.17, 2.56], "Si159": [3.29, -0.23, 4.13], "O215": [2.3, 0.77, 4.91]}, "top, those over 0.1 Å from the start": {"H247": [0.0, 0.0, 0.0], "O105": [-0.25, -1.0, -0.02], "F246": [-0.48, 1.33, -0.46], "Si149": [-2.02, -0.93, -0.13], "Zn56": [-0.36, 0.41, -2.27], "O63": [1.61, 0.7, -1.85], "O200": [-2.41, -0.14, 1.21], "O194": [-2.29, -0.12, -1.5], "O177": [1.7, 2.48, 0.19], "Si165": [2.01, 2.21, -1.4], "O107": [-2.45, -2.43, -0.12], "O179": [-0.9, 3.31, 0.95], "Si175": [0.73, 3.41, 1.09], "O67": [-1.42, 1.87, -2.97], "Zn52": [-0.95, 3.38, -1.6], "O130": [0.16, -0.45, -3.95], "O64": [1.04, 3.33, -2.14], "O219": [1.11, 3.13, 2.63]}, "end, those over 0.1 Å from the start": {"H247": [0.25, -0.16, 0.19], "O105": [-0.19, -1.0, -0.01], "F246": [-0.71, 1.71, -0.68], "Si149": [-1.98, -0.9, -0.13], "Zn56": [-0.39, 0.45, -2.3], "Si174": [0.94, -2.3, -0.39], "O63": [1.54, 0.66, -1.82], "O200": [-2.36, -0.11, 1.21], "O194": [-2.25, -0.11, -1.51], "O177": [1.63, 2.38, 0.2], "Si165": [1.98, 2.17, -1.39], "O107": [-2.37, -2.4, -0.13], "O179": [-0.86, 3.23, 1.24], "Si175": [0.75, 3.35, 1.15], "O67": [-1.47, 1.83, -3.13], "Zn52": [-0.94, 3.38, -1.72], "O130": [0.18, -0.48, -3.95], "Ga1": [-3.12, 1.52, -2.18], "O64": [1.08, 3.31, -2.16], "O219": [1.28, 3.07, 2.64]}}, "other_routes_in_r²SCAN": ["It came to the given one's energies again."], "run_times": ["r²SCAN relaxation in our DFT code (245 atoms): 102 s on 16 vCPUs (AMD EPYC).", "r²SCAN single point with a search for lower states in our DFT code, 4 runs (245 to 247 atoms): 126 to 356 s each on 16 vCPUs (AMD EPYC, Intel Xeon).", "sketches of the reaction's routes from a model of springs: 5 s on 2 vCPUs (AMD EPYC).", "searches for saddles and their ends with a learned potential, and not DFT (247 atoms): 21 s on one shared H100.", "r²SCAN single point in our DFT code, 2 runs (247 atoms): 49 to 89 s each on 16 vCPUs (AMD EPYC, Intel Xeon).", "r²SCAN relaxation of a reaction's end in our DFT code, 4 runs (247 atoms): 106 to 214 s each on 16 vCPUs (AMD EPYC, Intel Xeon).", "search of the reaction's routes with the learned potential PET-MAD (247 atoms): 1,303 s on 16 vCPUs (AMD EPYC).", "r²SCAN elastic band in our DFT code, 2 runs (247 atoms): 800 to 1,671 s each on 16 vCPUs (AMD EPYC, Intel Xeon).", "HSE06 relaxation in our DFT code (245 atoms): 22 s on one H200.", "HSE06 single point with a search for lower states in our DFT code, 4 runs (245 to 247 atoms): 35 to 44 s each on one H200.", "HSE06 relaxation of a reaction's end in our DFT code, 2 runs (247 atoms): 19 to 25 s each on one H200.", "HSE06 elastic band in our DFT code (247 atoms): 140 s on one H200.", "HISS single point with a search for lower states in our DFT code, 4 runs (245 to 247 atoms): 51 to 83 s each on one H200.", "RPBE single point with a search for lower states in our DFT code, 4 runs (245 to 247 atoms): 87 to 147 s each on 16 vCPUs (AMD EPYC, Intel Xeon).", "r²SCAN+rVV10 single point with a search for lower states in our DFT code, 4 runs (245 to 247 atoms): 108 to 181 s each on 16 vCPUs (AMD EPYC, Intel Xeon).", "r²SCAN displacements of hydrogen in our DFT code, 3 runs (247 atoms): 142 to 304 s each on 16 vCPUs (AMD EPYC, Intel Xeon)."]}